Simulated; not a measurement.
{"series": "Atoms on a site of Se, in monolayer GaSe", "what_changes": "what is put in", "about": "These values are gathered from the members' own records, and the series may have further members that aren't given here. A pair of members is compared in the methods that have both. The methods disagree on it if two put it in opposite orders, each by more than any stated margin, and it's otherwise too close to tell if one is within that margin. Signs are counted likewise. A percentage is null where the mean size is within the margin. Agreement between methods doesn't show that they're right.", "quantities": [{"quantity": "the neutral defect's formation energy, with every element from its own phase, in eV", "methods_and_checks": ["Plane-wave DFT, of single defects or pairs in free-standing monolayers, in cells of 72 to 252 sites at Γ, with no spin–orbit coupling. Each charge's lowest shape and spin was searched for, and charged cells are corrected to a lone defect. HSE06, r²SCAN+rVV10 and rev-vdW-DF2 are relaxed on their own lattices. The screened hybrid, whose exact exchange follows the sheet's screening, is a single point on HSE06's structure. X_Y is X on a site of Y, v a vacancy, ad an adatom and i an interstitial. The levels missed their lab check, by about 15% of the gap against 12 that were measured on substrates, and ordered those no better than chance. HSE06's type of doping was right in 24 of 26 cases. No formation energy was checked against a measurement."], "members": [{"member": "v_Se", "HSE06": 3.01, "r²SCAN+rVV10": 2.93, "rev-vdW-DF2": 2.48}, {"member": "H_Se", "note": "At the charge 0, r²SCAN+rVV10 has another shape or spin than HSE06, and rev-vdW-DF2 starts from that.", "HSE06": 3.29, "r²SCAN+rVV10": 3.19, "rev-vdW-DF2": 2.83}, {"member": "B_Se", "note": "At the charge 0 the same atoms were 0.2 eV lower as another defect, in HSE06, which isn't counted.", "HSE06": 4.48, "r²SCAN+rVV10": 4.36, "rev-vdW-DF2": 3.99}, {"member": "C_Se", "HSE06": 4.44, "r²SCAN+rVV10": 4.32, "rev-vdW-DF2": 4.05}, {"member": "N_Se", "HSE06": 2.63, "r²SCAN+rVV10": 2.16, "rev-vdW-DF2": 2.07}, {"member": "O_Se", "HSE06": -1.05, "r²SCAN+rVV10": -1.39, "rev-vdW-DF2": -1.46}, {"member": "F_Se", "HSE06": -0.64, "r²SCAN+rVV10": -0.89, "rev-vdW-DF2": -1.04}, {"member": "Si_Se", "HSE06": 2.96, "r²SCAN+rVV10": 3.07, "rev-vdW-DF2": 2.63}, {"member": "P_Se", "HSE06": 1.86, "r²SCAN+rVV10": 1.76, "rev-vdW-DF2": 1.63}, {"member": "S_Se", "HSE06": -0.1, "r²SCAN+rVV10": -0.18, "rev-vdW-DF2": -0.2}, {"member": "Cl_Se", "HSE06": 1.12, "r²SCAN+rVV10": 0.84, "rev-vdW-DF2": 0.68}, {"member": "Ti_Se", "note": "At the charge 0 the same atoms were 0.7 eV lower as another defect, in HSE06, which isn't counted.", "HSE06": 3.87, "r²SCAN+rVV10": 4.1, "rev-vdW-DF2": 4.0}, {"member": "V_Se", "note": "Its reservoir is a metal that HSE06 suits poorly. At the charge 0 the same atoms were 0.8 eV lower as another defect, in HSE06, which isn't counted.", "HSE06": 3.92, "r²SCAN+rVV10": 4.69, "rev-vdW-DF2": 4.83}, {"member": "Co_Se", "note": "Its reservoir is a metal that HSE06 suits poorly. At the charge 0 the same atoms were 1.0 eV lower as another defect, in HSE06, which isn't counted.", "HSE06": 3.85, "r²SCAN+rVV10": 4.38, "rev-vdW-DF2": 4.03}, {"member": "Ni_Se", "note": "Its reservoir is a metal that HSE06 suits poorly. At the charge 0 the same atoms were 1.0 eV lower as another defect, in HSE06, which isn't counted.", "HSE06": 3.3, "r²SCAN+rVV10": 3.49, "rev-vdW-DF2": 2.92}, {"member": "Ga_Se", "HSE06": 3.39, "r²SCAN+rVV10": 3.38, "rev-vdW-DF2": 2.99}, {"member": "Ge_Se", "HSE06": 2.8, "r²SCAN+rVV10": 2.9, "rev-vdW-DF2": 2.46}, {"member": "As_Se", "HSE06": 1.85, "r²SCAN+rVV10": 1.8, "rev-vdW-DF2": 1.68}, {"member": "Br_Se", "HSE06": 1.47, "r²SCAN+rVV10": 1.45, "rev-vdW-DF2": 1.27}, {"member": "Pd_Se", "note": "Its reservoir is a metal that HSE06 suits poorly. At the charge 0 the same atoms were 0.1 eV lower as another defect, in HSE06, which isn't counted.", "HSE06": 1.8, "r²SCAN+rVV10": 2.18, "rev-vdW-DF2": 1.84}, {"member": "Ag_Se", "HSE06": 3.66, "r²SCAN+rVV10": 3.77, "rev-vdW-DF2": 3.21}, {"member": "In_Se", "HSE06": 3.64, "r²SCAN+rVV10": 3.57, "rev-vdW-DF2": 2.99}, {"member": "Sn_Se", "HSE06": 3.13, "r²SCAN+rVV10": 3.22, "rev-vdW-DF2": 2.77}, {"member": "Sb_Se", "HSE06": 2.38, "r²SCAN+rVV10": 2.38, "rev-vdW-DF2": 2.16}, {"member": "Te_Se", "HSE06": 0.58, "r²SCAN+rVV10": 0.64, "rev-vdW-DF2": 0.57}, {"member": "I_Se", "HSE06": 2.05, "r²SCAN+rVV10": 2.07, "rev-vdW-DF2": 1.82}, {"member": "Re_Se", "note": "Its reservoir is a metal that HSE06 suits poorly. At the charge 0 the same atoms were 2.6 eV lower as another defect, in HSE06, which isn't counted.", "HSE06": 6.48, "r²SCAN+rVV10": 6.71, "rev-vdW-DF2": 6.7}, {"member": "Pt_Se", "note": "Its reservoir is a metal that HSE06 suits poorly. At the charge 0 the same atoms were 0.7 eV lower as another defect, in HSE06, which isn't counted.", "HSE06": 1.81, "r²SCAN+rVV10": 2.08, "rev-vdW-DF2": 1.77}, {"member": "Au_Se", "HSE06": 3.04, "r²SCAN+rVV10": 3.09, "rev-vdW-DF2": 2.62}, {"member": "Bi_Se", "HSE06": 2.74, "r²SCAN+rVV10": 2.73, "rev-vdW-DF2": 2.42}], "agreement": {"margin": 0.1, "all methods": {"on_each_member's_sign": {"agree": 29, "disagree": 0, "too_close_to_tell": 1}, "on_each_pair's_order": {"agree": 398, "disagree": 4, "too_close_to_tell": 33}}, "r²SCAN+rVV10 against HSE06": {"on_each_member's_sign": {"agree": 29, "disagree": 0, "too_close_to_tell": 1}, "on_each_pair's_order": {"agree": 402, "disagree": 4, "too_close_to_tell": 29}, "mean_difference": 0.0347, "mean_absolute_difference_as_percent_of_the_mean_size": 6.4, "mean_absolute_difference_in_changes_between_members_as_percent_of_their_mean_size": 15.3}, "rev-vdW-DF2 against HSE06": {"on_each_member's_sign": {"agree": 29, "disagree": 0, "too_close_to_tell": 1}, "on_each_pair's_order": {"agree": 402, "disagree": 2, "too_close_to_tell": 31}, "mean_difference": -0.235, "mean_absolute_difference_as_percent_of_the_mean_size": 12.3, "mean_absolute_difference_in_changes_between_members_as_percent_of_their_mean_size": 18.0}}}, {"quantity": "the (+1/0) level, in eV above the middle of each method's own gap", "methods_and_checks": ["Plane-wave DFT, of single defects or pairs in free-standing monolayers, in cells of 72 to 252 sites at Γ, with no spin–orbit coupling. Each charge's lowest shape and spin was searched for, and charged cells are corrected to a lone defect. HSE06, r²SCAN+rVV10 and rev-vdW-DF2 are relaxed on their own lattices. The screened hybrid, whose exact exchange follows the sheet's screening, is a single point on HSE06's structure. X_Y is X on a site of Y, v a vacancy, ad an adatom and i an interstitial. The levels missed their lab check, by about 15% of the gap against 12 that were measured on substrates, and ordered those no better than chance. HSE06's type of doping was right in 24 of 26 cases. No formation energy was checked against a measurement."], "members": [{"member": "v_Se", "note": "HSE06's gap is 2.85 eV.", "HSE06": -1.02, "screened hybrid": -1.0, "r²SCAN+rVV10": -1.21, "rev-vdW-DF2": -0.94}, {"member": "H_Se", "note": "HSE06's gap is 2.85 eV. At the charge 0, r²SCAN+rVV10 has another shape or spin than HSE06, and rev-vdW-DF2 starts from that.", "HSE06": 0.01, "screened hybrid": -0.06, "r²SCAN+rVV10": -0.19, "rev-vdW-DF2": 0.03}, {"member": "B_Se", "note": "HSE06's gap is 2.85 eV. At the charge +1, r²SCAN+rVV10 has another shape or spin than HSE06, and rev-vdW-DF2 starts from that. At the charge 0 the same atoms were 0.2 eV lower as another defect, in HSE06, which isn't counted.", "HSE06": -0.83, "screened hybrid": -0.95, "r²SCAN+rVV10": -1.02, "rev-vdW-DF2": -0.81}, {"member": "C_Se", "note": "HSE06's gap is 2.85 eV.", "HSE06": -1.39, "screened hybrid": -1.4, "r²SCAN+rVV10": -1.44, "rev-vdW-DF2": -1.14}, {"member": "N_Se", "note": "HSE06's gap is 2.85 eV. In HSE06 and the screened hybrid the perfect sheet's own level for trapped holes is deeper than this one or within 0.2 eV of it, so in this step the defect holds them little better, if at all.", "HSE06": -1.56, "screened hybrid": -1.58, "r²SCAN+rVV10": -1.47, "rev-vdW-DF2": -1.08}, {"member": "O_Se", "note": "No such level was found in or near the gap."}, {"member": "F_Se", "note": "HSE06's gap is 2.85 eV.", "HSE06": 0.11, "screened hybrid": 0.01, "r²SCAN+rVV10": -0.08, "rev-vdW-DF2": 0.13}, {"member": "Si_Se", "note": "HSE06's gap is 2.85 eV.", "HSE06": -1.34, "screened hybrid": -1.36, "r²SCAN+rVV10": -1.4, "rev-vdW-DF2": -1.12}, {"member": "P_Se", "note": "HSE06's gap is 2.85 eV.", "HSE06": -1.02, "screened hybrid": -1.21, "r²SCAN+rVV10": -1.29, "rev-vdW-DF2": -0.94}, {"member": "S_Se", "note": "HSE06's gap is 2.85 eV. In HSE06 and the screened hybrid the perfect sheet's own level for trapped holes is deeper than this one or within 0.2 eV of it, so in this step the defect holds them little better, if at all.", "HSE06": -1.7, "screened hybrid": -1.7}, {"member": "Cl_Se", "note": "HSE06's gap is 2.85 eV.", "HSE06": 0.46, "screened hybrid": 0.42, "r²SCAN+rVV10": 0.32, "rev-vdW-DF2": 0.52}, {"member": "Ti_Se", "note": "HSE06's gap is 2.85 eV. At the charge +1 the same atoms were 0.5 eV lower as another defect, in r²SCAN+rVV10's rough search, which isn't counted. At the charge 0 the same atoms were 0.7 eV lower as another defect, in HSE06, which isn't counted.", "HSE06": -0.65, "screened hybrid": -0.68, "r²SCAN+rVV10": -0.8, "rev-vdW-DF2": -0.67}, {"member": "V_Se", "note": "HSE06's gap is 2.85 eV. At the charge +1 the same atoms were 0.2 eV lower as another defect, in r²SCAN+rVV10's rough search, which isn't counted. At the charge 0 the same atoms were 0.8 eV lower as another defect, in HSE06, which isn't counted.", "HSE06": -0.56, "screened hybrid": -0.62, "r²SCAN+rVV10": -0.76, "rev-vdW-DF2": -0.61}, {"member": "Co_Se", "note": "HSE06's gap is 2.85 eV. At the charge 0 the same atoms were 1.0 eV lower as another defect, in HSE06, which isn't counted.", "HSE06": -0.47, "screened hybrid": -0.59, "r²SCAN+rVV10": -0.75, "rev-vdW-DF2": -0.91}, {"member": "Ni_Se", "note": "HSE06's gap is 2.85 eV. At the charge +1 the same atoms were 1.8 eV lower as another defect, in r²SCAN+rVV10's rough search, which isn't counted. At the charge 0 the same atoms were 1.0 eV lower as another defect, in HSE06, which isn't counted.", "HSE06": -0.97, "screened hybrid": -1.16, "r²SCAN+rVV10": -1.54, "rev-vdW-DF2": -1.19}, {"member": "Ga_Se", "note": "HSE06's gap is 2.85 eV.", "HSE06": -0.78, "screened hybrid": -0.86, "r²SCAN+rVV10": -0.91, "rev-vdW-DF2": -0.65}, {"member": "Ge_Se", "note": "HSE06's gap is 2.85 eV.", "HSE06": -1.31, "screened hybrid": -1.33, "r²SCAN+rVV10": -1.37, "rev-vdW-DF2": -1.09}, {"member": "As_Se", "note": "HSE06's gap is 2.85 eV.", "HSE06": -1.4, "screened hybrid": -1.44, "r²SCAN+rVV10": -1.39, "rev-vdW-DF2": -1.03}, {"member": "Br_Se", "note": "HSE06's gap is 2.85 eV.", "HSE06": 0.5, "screened hybrid": 0.47, "r²SCAN+rVV10": 0.36, "rev-vdW-DF2": 0.55}, {"member": "Pd_Se", "note": "HSE06's gap is 2.85 eV. In HSE06 and the screened hybrid the perfect sheet's own level for trapped holes is deeper than this one or within 0.2 eV of it, so in this step the defect holds them little better, if at all. At the charge 0 the same atoms were 0.1 eV lower as another defect, in HSE06, which isn't counted.", "HSE06": -1.54, "screened hybrid": -1.55, "r²SCAN+rVV10": -1.53, "rev-vdW-DF2": -1.19}, {"member": "Ag_Se", "note": "HSE06's gap is 2.85 eV.", "HSE06": 0.01, "screened hybrid": -0.06, "r²SCAN+rVV10": -0.09, "rev-vdW-DF2": 0.12}, {"member": "In_Se", "note": "HSE06's gap is 2.85 eV.", "HSE06": -0.2, "screened hybrid": -0.32, "r²SCAN+rVV10": -0.41, "rev-vdW-DF2": -0.13}, {"member": "Sn_Se", "note": "HSE06's gap is 2.85 eV.", "HSE06": -1.15, "screened hybrid": -1.17, "r²SCAN+rVV10": -1.19, "rev-vdW-DF2": -0.93}, {"member": "Sb_Se", "note": "HSE06's gap is 2.85 eV.", "HSE06": -1.0, "screened hybrid": -1.17, "r²SCAN+rVV10": -1.29, "rev-vdW-DF2": -0.91}, {"member": "Te_Se", "note": "HSE06's gap is 2.85 eV. In HSE06 and the screened hybrid the perfect sheet's own level for trapped holes is deeper than this one or within 0.2 eV of it, so in this step the defect holds them little better, if at all.", "HSE06": -1.69, "screened hybrid": -1.7, "r²SCAN+rVV10": -1.61}, {"member": "I_Se", "note": "HSE06's gap is 2.85 eV.", "HSE06": 0.55, "screened hybrid": 0.51, "r²SCAN+rVV10": 0.4, "rev-vdW-DF2": 0.57}, {"member": "Re_Se", "note": "HSE06's gap is 2.85 eV. In the screened hybrid the perfect sheet's own level for trapped holes is deeper than this one or within 0.2 eV of it, so in this step the defect holds them little better, if at all. At the charge 0 the same atoms were 2.6 eV lower as another defect, in HSE06, which isn't counted.", "HSE06": -1.38, "screened hybrid": -1.51, "r²SCAN+rVV10": -1.47, "rev-vdW-DF2": -1.06}, {"member": "Pt_Se", "note": "HSE06's gap is 2.85 eV. In HSE06 and the screened hybrid the perfect sheet's own level for trapped holes is deeper than this one or within 0.2 eV of it, so in this step the defect holds them little better, if at all. At the charge 0 the same atoms were 0.7 eV lower as another defect, in HSE06, which isn't counted.", "HSE06": -1.67, "screened hybrid": -1.67}, {"member": "Au_Se", "note": "HSE06's gap is 2.85 eV.", "HSE06": 0.03, "screened hybrid": -0.05, "r²SCAN+rVV10": -0.07, "rev-vdW-DF2": 0.16}, {"member": "Bi_Se", "note": "HSE06's gap is 2.85 eV. At the charge +1, r²SCAN+rVV10 has another shape or spin than HSE06, and rev-vdW-DF2 starts from that.", "HSE06": -1.28, "screened hybrid": -1.49, "r²SCAN+rVV10": -1.36, "rev-vdW-DF2": -1.07}], "agreement": {"margin": 0.1, "all methods": {"on_each_member's_sign": {"agree": 25, "disagree": 0, "too_close_to_tell": 4}, "on_each_pair's_order": {"agree": 324, "disagree": 9, "too_close_to_tell": 73}}, "screened hybrid against HSE06": {"on_each_member's_sign": {"agree": 25, "disagree": 0, "too_close_to_tell": 4}, "on_each_pair's_order": {"agree": 359, "disagree": 0, "too_close_to_tell": 47}, "mean_difference": -0.0683, "mean_absolute_difference_as_percent_of_the_mean_size": 7.6, "mean_absolute_difference_in_changes_between_members_as_percent_of_their_mean_size": 8.9}, "r²SCAN+rVV10 against HSE06": {"on_each_member's_sign": {"agree": 23, "disagree": 0, "too_close_to_tell": 4}, "on_each_pair's_order": {"agree": 289, "disagree": 5, "too_close_to_tell": 57}, "mean_difference": -0.137, "mean_absolute_difference_as_percent_of_the_mean_size": 17.5, "mean_absolute_difference_in_changes_between_members_as_percent_of_their_mean_size": 17.8}, "rev-vdW-DF2 against HSE06": {"on_each_member's_sign": {"agree": 23, "disagree": 0, "too_close_to_tell": 3}, "on_each_pair's_order": {"agree": 257, "disagree": 7, "too_close_to_tell": 61}, "mean_difference": 0.107, "mean_absolute_difference_as_percent_of_the_mean_size": 19.7, "mean_absolute_difference_in_changes_between_members_as_percent_of_their_mean_size": 25.9}}}, {"quantity": "the (0/-1) level, in eV above the middle of each method's own gap", "methods_and_checks": ["Plane-wave DFT, of single defects or pairs in free-standing monolayers, in cells of 72 to 252 sites at Γ, with no spin–orbit coupling. Each charge's lowest shape and spin was searched for, and charged cells are corrected to a lone defect. HSE06, r²SCAN+rVV10 and rev-vdW-DF2 are relaxed on their own lattices. The screened hybrid, whose exact exchange follows the sheet's screening, is a single point on HSE06's structure. X_Y is X on a site of Y, v a vacancy, ad an adatom and i an interstitial. The levels missed their lab check, by about 15% of the gap against 12 that were measured on substrates, and ordered those no better than chance. HSE06's type of doping was right in 24 of 26 cases. No formation energy was checked against a measurement."], "members": [{"member": "v_Se", "note": "HSE06's gap is 2.85 eV.", "HSE06": 0.8, "screened hybrid": 0.72, "r²SCAN+rVV10": 0.65, "rev-vdW-DF2": 0.84}, {"member": "H_Se", "note": "HSE06's gap is 2.85 eV. At the charge 0, r²SCAN+rVV10 has another shape or spin than HSE06, and rev-vdW-DF2 starts from that.", "HSE06": 0.15, "screened hybrid": 0.14, "r²SCAN+rVV10": 0.07, "rev-vdW-DF2": 0.24}, {"member": "B_Se", "note": "HSE06's gap is 2.85 eV. At the charge 0 the same atoms were 0.2 eV lower as another defect, in HSE06, which isn't counted.", "HSE06": -0.34, "screened hybrid": -0.45, "r²SCAN+rVV10": -0.46, "rev-vdW-DF2": -0.14}, {"member": "C_Se", "note": "HSE06's gap is 2.85 eV.", "HSE06": 0.12, "screened hybrid": -0.09, "r²SCAN+rVV10": -0.11, "rev-vdW-DF2": 0.3}, {"member": "N_Se", "note": "HSE06's gap is 2.85 eV.", "HSE06": -0.26, "screened hybrid": -0.24, "r²SCAN+rVV10": -0.28, "rev-vdW-DF2": -0.03}, {"member": "O_Se", "note": "HSE06's gap is 2.85 eV. The defect overlaps its images, so this value depends on the cell's size. In r²SCAN+rVV10 it moves by +0.17 eV from Γ to the zone's boundary.", "HSE06": 1.51, "screened hybrid": 1.55, "r²SCAN+rVV10": 1.35}, {"member": "F_Se", "note": "HSE06's gap is 2.85 eV.", "HSE06": 0.48, "screened hybrid": 0.49, "r²SCAN+rVV10": 0.35, "rev-vdW-DF2": 0.49}, {"member": "Si_Se", "note": "HSE06's gap is 2.85 eV.", "HSE06": 0.61, "screened hybrid": 0.45, "r²SCAN+rVV10": 0.33, "rev-vdW-DF2": 0.7}, {"member": "P_Se", "note": "HSE06's gap is 2.85 eV.", "HSE06": -0.27, "screened hybrid": -0.24, "r²SCAN+rVV10": -0.33, "rev-vdW-DF2": -0.11}, {"member": "S_Se", "note": "No such level was found in or near the gap."}, {"member": "Cl_Se", "note": "HSE06's gap is 2.85 eV.", "HSE06": 0.72, "screened hybrid": 0.76, "r²SCAN+rVV10": 0.58, "rev-vdW-DF2": 0.63}, {"member": "Ti_Se", "note": "HSE06's gap is 2.85 eV. At the charge 0 the same atoms were 0.7 eV lower as another defect, in HSE06, which isn't counted.", "HSE06": 0.8, "screened hybrid": 0.8, "r²SCAN+rVV10": 0.64, "rev-vdW-DF2": 0.6}, {"member": "V_Se", "note": "HSE06's gap is 2.85 eV. At the charge 0 the same atoms were 0.8 eV lower as another defect, in HSE06, which isn't counted.", "HSE06": 0.79, "screened hybrid": 0.75, "r²SCAN+rVV10": 0.63, "rev-vdW-DF2": 0.71}, {"member": "Co_Se", "note": "HSE06's gap is 2.85 eV. At the charge -1, r²SCAN+rVV10 has another shape or spin than HSE06, and rev-vdW-DF2 starts from that. At the charge 0 the same atoms were 1.0 eV lower as another defect, in HSE06, which isn't counted. At the charge -1 the same atoms were 0.9 eV lower as another defect, in r²SCAN+rVV10's rough search, which isn't counted.", "HSE06": 0.7, "screened hybrid": 0.69, "r²SCAN+rVV10": 0.48, "rev-vdW-DF2": 0.28}, {"member": "Ni_Se", "note": "HSE06's gap is 2.85 eV. At the charge 0 the same atoms were 1.0 eV lower as another defect, in HSE06, which isn't counted. At the charge -1 the same atoms were 0.6 eV lower as another defect, in r²SCAN+rVV10's rough search, which isn't counted.", "HSE06": 0.84, "screened hybrid": 0.8, "r²SCAN+rVV10": 0.84, "rev-vdW-DF2": 1.03}, {"member": "Ga_Se", "note": "HSE06's gap is 2.85 eV.", "HSE06": 0.07, "screened hybrid": 0.05, "r²SCAN+rVV10": 0.01, "rev-vdW-DF2": 0.21}, {"member": "Ge_Se", "note": "HSE06's gap is 2.85 eV.", "HSE06": 0.51, "screened hybrid": 0.36, "r²SCAN+rVV10": 0.25, "rev-vdW-DF2": 0.58}, {"member": "As_Se", "note": "HSE06's gap is 2.85 eV.", "HSE06": -0.29, "screened hybrid": -0.28, "r²SCAN+rVV10": -0.37, "rev-vdW-DF2": -0.16}, {"member": "Br_Se", "note": "HSE06's gap is 2.85 eV.", "HSE06": 0.76, "screened hybrid": 0.82, "r²SCAN+rVV10": 0.63, "rev-vdW-DF2": 0.66}, {"member": "Pd_Se", "note": "HSE06's gap is 2.85 eV. At the charge 0 the same atoms were 0.1 eV lower as another defect, in HSE06, which isn't counted.", "HSE06": 1.27, "screened hybrid": 1.25, "r²SCAN+rVV10": 1.2, "rev-vdW-DF2": 1.28}, {"member": "Ag_Se", "note": "HSE06's gap is 2.85 eV.", "HSE06": 0.74, "screened hybrid": 0.79, "r²SCAN+rVV10": 0.55, "rev-vdW-DF2": 0.65}, {"member": "In_Se", "note": "HSE06's gap is 2.85 eV. At the charge -1, r²SCAN+rVV10 has another shape or spin than HSE06, and rev-vdW-DF2 starts from that.", "HSE06": 0.48, "screened hybrid": 0.46, "r²SCAN+rVV10": 0.37, "rev-vdW-DF2": 0.51}, {"member": "Sn_Se", "note": "HSE06's gap is 2.85 eV.", "HSE06": 0.51, "screened hybrid": 0.38, "r²SCAN+rVV10": 0.28, "rev-vdW-DF2": 0.54}, {"member": "Sb_Se", "note": "HSE06's gap is 2.85 eV.", "HSE06": -0.32, "screened hybrid": -0.3, "r²SCAN+rVV10": -0.41, "rev-vdW-DF2": -0.2}, {"member": "Te_Se", "note": "HSE06's gap is 2.85 eV. In HSE06 and the screened hybrid the perfect sheet's own level for trapped electrons is deeper than this one or within 0.2 eV of it, so in this step the defect holds them little better, if at all. At the charge -1 the carrier is lower when spread over the cell in HSE06 and r²SCAN+rVV10, where a higher state that holds it is counted.", "HSE06": 1.91, "screened hybrid": 1.94, "r²SCAN+rVV10": 1.72}, {"member": "I_Se", "note": "HSE06's gap is 2.85 eV.", "HSE06": 0.74, "screened hybrid": 0.82, "r²SCAN+rVV10": 0.6, "rev-vdW-DF2": 0.64}, {"member": "Re_Se", "note": "HSE06's gap is 2.85 eV. At the charge -1, r²SCAN+rVV10 has another shape or spin than HSE06, and rev-vdW-DF2 starts from that. At the charge 0 the same atoms were 2.6 eV lower as another defect, in HSE06, which isn't counted.", "HSE06": 0.77, "screened hybrid": 0.92, "r²SCAN+rVV10": 0.65, "rev-vdW-DF2": 0.62}, {"member": "Pt_Se", "note": "HSE06's gap is 2.85 eV. At the charge 0 the same atoms were 0.7 eV lower as another defect, in HSE06, which isn't counted.", "HSE06": 1.32, "screened hybrid": 1.28, "r²SCAN+rVV10": 1.25, "rev-vdW-DF2": 1.34}, {"member": "Au_Se", "note": "HSE06's gap is 2.85 eV.", "HSE06": 0.86, "screened hybrid": 0.86, "r²SCAN+rVV10": 0.81, "rev-vdW-DF2": 0.91}, {"member": "Bi_Se", "note": "HSE06's gap is 2.85 eV.", "HSE06": -0.41, "screened hybrid": -0.39, "r²SCAN+rVV10": -0.46, "rev-vdW-DF2": -0.23}], "agreement": {"margin": 0.1, "all methods": {"on_each_member's_sign": {"agree": 25, "disagree": 1, "too_close_to_tell": 3}, "on_each_pair's_order": {"agree": 299, "disagree": 7, "too_close_to_tell": 100}}, "screened hybrid against HSE06": {"on_each_member's_sign": {"agree": 27, "disagree": 0, "too_close_to_tell": 2}, "on_each_pair's_order": {"agree": 326, "disagree": 0, "too_close_to_tell": 80}, "mean_difference": -0.0166, "mean_absolute_difference_as_percent_of_the_mean_size": 8.3, "mean_absolute_difference_in_changes_between_members_as_percent_of_their_mean_size": 12.9}, "r²SCAN+rVV10 against HSE06": {"on_each_member's_sign": {"agree": 26, "disagree": 1, "too_close_to_tell": 2}, "on_each_pair's_order": {"agree": 328, "disagree": 0, "too_close_to_tell": 78}, "mean_difference": -0.129, "mean_absolute_difference_as_percent_of_the_mean_size": 19.4, "mean_absolute_difference_in_changes_between_members_as_percent_of_their_mean_size": 12.6}, "rev-vdW-DF2 against HSE06": {"on_each_member's_sign": {"agree": 25, "disagree": 0, "too_close_to_tell": 2}, "on_each_pair's_order": {"agree": 251, "disagree": 4, "too_close_to_tell": 96}, "mean_difference": 0.0274, "mean_absolute_difference_as_percent_of_the_mean_size": 20.1, "mean_absolute_difference_in_changes_between_members_as_percent_of_their_mean_size": 28.8}}}]}